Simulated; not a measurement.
{"formula": "Rb3K(TeO3)2", "space_group": "P-3m1", "property": "spin–orbit splittings at the band edges", "method": {"name": "r²SCAN with spin–orbit coupling", "program": "dft", "known_error": "In our tests on 11 semiconductors with no atom heavier than tellurium, r²SCAN's split-off energies were typically 5% under the measured ones (in Carrier and Wei, arXiv:cond-mat/0403409), while its gaps are usually too narrow, and its spin splittings have had only one test against measurement (Sakano et al., arXiv:1205.3005)."}, "notes": ["The bands, and so the gap, were made self-consistent with spin–orbit coupling, with no atom moved.", "The crystal has an inversion, which with time reversal keeps every level twofold, so no band's spins are split.", "The remaining notes are on the crystal's structure and ground state.", "The gap in r²SCAN is typically 20 to 30% too narrow, by our tests."], "values": {"r²SCAN_gap_without_the_coupling_eV": 3.88, "r²SCAN_gap_with_the_coupling_eV": 3.88, "valence_top_at": "A", "conduction_bottom_at": "K", "valence_spin_splitting_meV": 0, "valence_spin_splitting_coefficient_α_eV_Å": 0, "conduction_spin_splitting_meV": 0, "conduction_spin_splitting_coefficient_α_eV_Å": 0}, "structure": {"cell": {"a": 6.446, "c": 7.472}, "sites": [["Rb", "1a", 0, 0, 0], ["Rb", "2d", "1/3", "2/3", 0.366], ["K", "1b", 0, 0, 0.5], ["Te", "2d", "1/3", "2/3", 0.8378], ["O", "6i", 0.1858, 0.8142, 0.7237]], "relaxed_in": "r²SCAN", "starting_structure": "a calculated one from the Alexandria database"}, "ground_state": {"method": "r²SCAN", "program": "dft", "energy_above_hull_meV_per_atom": 3, "magnetic_order": "none"}, "notes_on_the_results": {"notes": ["Without the coupling, neither edge is a threefold level that lies clear of the other bands, so no split-off energy is given."]}, "run_times": {"this_property": ["r²SCAN+SOC single point with band energies (12 atoms, 36 k-points, with a search for the band edges over many further k-points): 10 s on 16 vCPUs (Intel Xeon)."]}}